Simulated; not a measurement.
{"formula": "Mg5Pt3", "space_group": "C2/m", "property": "relaxed structure and formation energy", "method": {"name": "r²SCAN", "program": "our DFT code", "known_error": "On alloys and other crystals with few anions or none in our tests, it missed measured formation enthalpies by 0.05 eV per atom and volumes by 1.5% on average. Its competing phases and elements may have used any of our builds. Put on one zero, their energies agreed within 0.13 meV per atom in nine of ten, but about one magnetic run in fifty ended in another state."}, "notes": ["The values with spin–orbit coupling rest on a further run, with no atom moved. All the others leave it out. In our tests on six compounds, our DFT code and VASP differed by 0.01 eV per atom on average in the coupling's effect on the formation energy.", "The hull is built from a list of measured and predicted phases of these elements, in the same method. Most of those were relaxed by a learned potential and then loosely by DFT, which in a few left the potential's cell as it was.", "In our tests the cohesive energies of 22 transition metals missed by 0.4 eV per atom on average, and a compound carries its elements' errors in proportion.", "The states at the Fermi level are averaged over about 0.1 eV.", "A label such as Mg1 counts that element's sites, in the structure's order.", "The formation energy is relative to hcp Mg and fcc Pt."], "structure": {"cell": {"a": 5.427, "b": 14.43, "c": 7.479, "beta": 106.5}, "sites": [["Mg", "4i", 0.2456, 0, 0.4863], ["Mg", "8j", 0.1282, 0.3198, 0.7053], ["Mg", "8j", 0.1853, 0.1042, 0.8606], ["Pt", "4g", 0, 0.25, 0], ["Pt", "4h", 0, 0.1608, 0.5], ["Pt", "4i", 0.4015, 0, 0.1717]], "relaxed_in": "r²SCAN", "before_relaxation": {"source": "a calculated one from the Alexandria database", "space_group": "C2/m", "cell": {"a": 5.452, "b": 14.544, "c": 7.587, "beta": 107.52}, "sites": [["Mg", "4i", 0.2443, 0, 0.4841], ["Mg", "8j", 0.1226, 0.3199, 0.7045], ["Mg", "8j", 0.185, 0.1037, 0.8613], ["Pt", "4g", 0, 0.2498, 0], ["Pt", "4h", 0, 0.1609, 0.5], ["Pt", "4i", 0.3976, 0, 0.1732]]}}, "values": {"formation_energy_eV_per_atom": -0.748, "energy_above_hull_meV_per_atom": 42, "cohesive_energy_eV_per_atom": 3.95, "band_gap_eV": 0.0, "states_at_fermi_level_per_eV_per_atom": 0.31, "unenhanced_sommerfeld_coefficient_mJ_per_K2_per_mol_of_atoms": 0.74, "density_g_per_cm3": 8.36, "volume_Å3_per_atom": 17.55, "magnetic_order": "none", "formation_energy_with_spin_orbit_eV_per_atom": -0.714, "band_gap_with_spin_orbit_eV": 0.0, "states_at_fermi_level_with_spin_orbit_per_eV_per_atom": 0.31, "dimensions_of_bonding": 3, "is_polar": false, "nearest_neighbours_Å": {"Mg–Pt": 2.67}, "neighbours": {"Mg1": "4 Pt (2 at 2.69, 1 at 2.72 and 1 at 2.73 Å) and 8 Mg (2 at 2.71 to 2.73 and 6 at 3.14 to 3.32 Å)", "Mg2": "6 Pt (5 at 2.69 to 2.88 and 1 at 3.33 Å) and 9 Mg at 2.99 to 3.44 Å", "Mg3": "6 Pt (5 at 2.67 to 2.77 and 1 at 3.47 Å) and 9 Mg at 3.01 to 3.46 Å", "Pt1": "8 Mg (2 at 2.67, 2 at 2.69 and 4 at 2.72 Å) and 2 Pt at 2.71 Å", "Pt2": "10 Mg (8 at 2.69 to 2.88 and 2 at 3.33 Å)", "Pt3": "10 Mg (8 at 2.72 to 2.78 and 2 at 3.47 Å) and 1 Pt at 3.05 Å"}, "lowest_mixture_of_other_formulas": [{"formula": "Mg3Pt2", "space_group": "C2/c", "share_of_atoms": 0.625, "formation_energy_eV_per_atom": -0.82, "structure_is_from": "our own calculations"}, {"formula": "Mg2Pt", "space_group": "I4/mcm", "share_of_atoms": 0.375, "formation_energy_eV_per_atom": -0.739, "structure_is_from": "the Materials Project"}], "energy_above_that_mixture_meV_per_atom": 42}, "notes_on_the_results": {"notes": ["DFT reaches this structure both by itself and after a learned potential has taken the relaxation's first steps. No distortion of lower symmetry was looked for, except any that an order of spins or orbitals brings, so the crystal may be unstable against one.", "Another structure of this formula, one built by analogy with a form of Ca₅Pt₃, in space group I4/mcm, lies 6 meV per atom above the crystal.", "No lower state came from starting with parallel spins."]}, "run_times": {"relaxation_and_ground_state": ["The learned potential PET-MAD, first guess at the structure, which DFT may not use (16 atoms): 11 s on 4 vCPUs (Intel Xeon).", "Our DFT code, r²SCAN single point, 5 runs (16 atoms): from 17 s (45 k-points, spin-polarised) to 42 s (375 k-points) on 4 vCPUs, summing to 2.5 min.", "Our DFT code, r²SCAN single point (16 atoms, 120 k-points, spin-polarised, light settings): 13 s on 16 vCPUs (Intel Xeon).", "Our DFT code, r²SCAN relaxation (16 atoms, 160 k-points, 8 steps): 4 s on one H100 GPU.", "Our DFT code, r²SCAN relaxation (16 atoms, 60 k-points, 4 steps): 25 s on 4 vCPUs (Intel Xeon 6975P-C).", "Our DFT code, r²SCAN single point with band energies (16 atoms, 192 k-points, bands at 243 k-points): 18 s on 16 vCPUs (AMD EPYC).", "Our DFT code, r²SCAN single point with density of states (16 atoms, 80 k-points, 640-point k-mesh for the density of states): 3 s on one H100 GPU.", "Our DFT code, r²SCAN+SOC single point with density of states (16 atoms, 80 k-points, 640-point k-mesh for the density of states): 5 s on one H100 GPU.", "Together these used 21 vCPU-minutes and 12 s of an H100."]}}